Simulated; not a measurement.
{"formula": "LiYF4", "space_group": "I4_1/a", "property": "the elastic constants, and the bulk, shear and Young's moduli, in a hybrid", "method": {"name": "small strains in a hybrid, starting from the crystal as relaxed in HSEsol", "program": "dft", "run_in": "HSEsol", "as_run": ["The DFT code strained the relaxed crystal in HSEsol. Its stresses are corrected for a coarse k-mesh by runs of r²SCAN."], "in_general": "The crystal is strained slightly along each independent direction, in the hybrid that relaxed it and its own magnetic order. Each cell's atoms are relaxed on a coarse k-mesh, and r²SCAN's change of stress on a fine one corrects for that, except in a magnetic or correlated insulator, or where a strain nearly closes r²SCAN's gap. The moduli are Hill's means at 0 K. The DFT code relaxes the crystal and each strained cell's atoms, and gives the stresses. Our own scripts combine them and fit the constants."}, "notes": ["The DFT code strained the relaxed crystal in HSEsol. Its stresses are corrected for a coarse k-mesh by runs of r²SCAN."], "structure": {"origin_choice": 2, "cell": {"a": 5.129, "c": 10.628}, "sites": [["Li", "4a", 0, 0.25, 0.125], ["Y", "4b", 0, 0.25, 0.625], ["F", "16f", 0.1643, 0.0317, 0.7939]], "relaxed_in": "HSEsol", "starting_structure": "a measured one from the Crystallography Open Database"}, "values": {"bulk_modulus_in_GPa": 89, "shear_modulus_in_GPa": 36, "Young's_modulus_in_GPa": 94}, "notes_on_the_results": {"notes": ["Elastic constants in GPa (atoms relaxed under strains of about 1%, x along a and y in the plane of a and b): C₁₁ = 129, C₁₂ = 57.3, C₁₃ = 66.2, C₃₃ = 176, C₄₄ = 42.6, C₆₆ = 24.9, C₁₆ = 12.4.", "A polycrystal, by Hill's mean: bulk modulus 89.0 GPa, shear modulus 35.6 GPa, Young's modulus 94.1 GPa, Poisson's ratio 0.32.", "Held at the hybrid's lattice and not its own, and with its atoms relaxed, r²SCAN gives a bulk modulus of 96.1 GPa and a shear modulus of 33.1 GPa."]}, "run_times": {"this_calculation": ["r²SCAN relaxation in a fixed cell for the elastic constants (12 atoms, 128 k-points, 5 steps): 24 s on 4 vCPUs (AMD EPYC).", "r²SCAN relaxation in a fixed cell for the elastic constants, 4 runs (12 atoms, 128 k-points, 5 steps): 10 to 21 s each on 16 vCPUs (AMD EPYC), summing to 59 s.", "HSEsol relaxation in a fixed cell for the elastic constants, 4 runs (12 atoms, 3×3×3 k-mesh): from 22 s (2 steps) to 90 s (5 steps) on 16 vCPUs (AMD EPYC), summing to 4.1 min.", "r²SCAN single point for the elastic constants, 8 runs (12 atoms): from 2 s (3×3×3 k-mesh) to 9 s (128 k-points) on 4 vCPUs (AMD EPYC), summing to 35 s.", "Together these used 85 vCPU-minutes."]}}